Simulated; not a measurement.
{"formula": "Cs3PmDy2Te6", "space_group": "C2/m", "property": "relaxed structure and formation energy", "method": {"name": "r²SCAN+rVV10", "program": "our DFT code"}, "notes": ["A learned potential took the relaxation's first steps, and DFT finished it. No distortion of lower symmetry was looked for, except any that an order of spins or orbitals brings, so the crystal may be unstable against one.", "The values with spin–orbit coupling rest on a further run, with no atom moved. All the others leave it out. In our tests on six compounds, our DFT code and VASP differed by 0.01 eV per atom on average in the coupling's effect on the formation energy.", "The hull is built from a list of measured and predicted phases of these elements, in the same method. Most of those were relaxed by a learned potential and then loosely by DFT, which in a few left the potential's cell as it was.", "The density takes Pm's mass number as 145.", "A label such as Cs1 counts that element's sites, in the structure's order.", "The formation energy is relative to bcc Cs, double hcp Pm, hcp Dy (taken without spin, though weak 5d moments would lower that metal by about 20 meV per atom in r²SCAN with 4f frozen) and trigonal Te.", "Our list of phases has no other structure of this formula, so none was compared.", "Pm and Dy are calculated as trivalent, with their 4f electrons held in the core, so those moments and levels are left out. Their PAW files are pslibrary's, regenerated with an added f projector that was set by agreement with VASP.", "Holding 4f in the core leaves false steps in formation energy from one lanthanide to the next. The energy above the hull mostly cancels these steps. A frozen 4f shell overstates the lanthanides' contraction. In our r²SCAN tests against measured cells, insulators' volumes were typically 2% too large with Pr or Nd and 1 to 2% too small with Dy to Tm, against 0.5% too large with Y, La or Lu.", "Promethium has no stable isotope, so this crystal is radioactive.", "The gap in r²SCAN+rVV10 is typically 20 to 30% too narrow, by our tests.", "With spin–orbit coupling a gap in r²SCAN+rVV10 is usually too narrow, so it needn't be nearer the real one than the gap without.", "Its values with spin–orbit coupling are our DFT code's without it, plus the changes that VASP finds in r²SCAN, since our DFT code can't add it with our PAW files that hold 4f electrons in the core."], "structure": {"cell": {"a": 7.837, "b": 13.575, "c": 9.239, "beta": 106.43}, "sites": [["Cs", "2a", 0, 0, 0], ["Cs", "4g", 0, 0.3357, 0], ["Pm", "2d", 0, 0.5, 0.5], ["Dy", "4h", 0, 0.1669, 0.5], ["Te", "4i", 0.2243, 0, 0.692], ["Te", "8j", 0.2342, 0.3302, 0.6931]], "relaxed_in": "r²SCAN+rVV10", "before_relaxation": {"source": "a calculated one from the Alexandria database", "space_group": "C2/m", "cell": {"a": 7.943, "b": 13.759, "c": 9.313, "beta": 106.53}, "sites": [["Cs", "2a", 0, 0, 0], ["Cs", "4g", 0, 0.3349, 0], ["Pm", "2d", 0, 0.5, 0.5], ["Dy", "4h", 0, 0.1668, 0.5], ["Te", "4i", 0.2243, 0, 0.6906], ["Te", "8j", 0.2334, 0.3304, 0.6912]]}}, "values": {"formation_energy_eV_per_atom": -1.668, "energy_above_hull_meV_per_atom": 2, "band_gap_eV": 1.5, "gap_is_direct": false, "least_direct_gap_eV": 2.07, "density_g_per_cm3": 5.76, "volume_Å3_per_atom": 39.29, "magnetic_order_without_4f_moments": "none", "formation_energy_with_spin_orbit_eV_per_atom": -1.654, "band_gap_with_spin_orbit_eV": 1.2, "least_direct_gap_with_spin_orbit_eV": 1.94, "dimensions_of_bonding": 3, "is_polar": false, "nearest_neighbours_Å": {"Dy–Te": 3.1, "Pm–Te": 3.16, "Cs–Te": 3.74}, "neighbours": {"Cs1": "6 Te (2 at 3.74 and 4 at 3.79 Å)", "Cs2": "6 Te (2 at 3.76, 2 at 3.78 and 2 at 3.79 Å)", "Pm": "6 Te at 3.16 Å [PmTe₆ octahedron, angles 86 to 94°]", "Dy": "6 Te at 3.10 Å [DyTe₆ octahedron, angles 86 to 93°]", "Te1": "2 Dy at 3.10 Å, 1 Pm at 3.16 Å and 3 Cs (1 at 3.74 and 2 at 3.78 Å)", "Te2": "2 Dy at 3.10 Å, 1 Pm at 3.16 Å and 3 Cs (1 at 3.76 and 2 at 3.79 Å)"}, "lowest_mixture_of_other_formulas": [{"formula": "CsDyTe2", "space_group": "P6_3/mmc", "share_of_atoms": 0.667, "formation_energy_eV_per_atom": -1.663, "structure_is_by_analogy": true}, {"formula": "CsPmTe2", "space_group": "R-3m", "share_of_atoms": 0.333, "formation_energy_eV_per_atom": -1.684, "structure_is_by_analogy": true}], "energy_above_that_mixture_meV_per_atom": 2}, "notes_on_the_results": {"notes": ["Through its 6 Te, Pm shares edges with 6 Dy. Through its 6 Te, Dy shares edges with 3 Pm and 3 Dy. That count leaves out Cs.", "No moments survive from a start with parallel spins.", "The band gap is indirect, from Γ to the zone-boundary point k = (0, 1, 0). The least direct gap lies at a point near k = (0.51, 0.3, −0.45). Here k is in the reciprocal axes of the conventional cell.", "In VASP's r²SCAN, the gap with spin–orbit coupling is 1.25 eV, against 1.55 eV without it. Its band edges weren't searched for again with spin–orbit coupling, so its gap with that may be too wide."], "on_the_method": {"known_error": "On compounds with a large volume per atom in our tests, it missed measured formation enthalpies by 0.06 eV per atom and volumes by 1.7% on average. Its competing phases and elements may have used any of our builds. Put on one zero, their energies agreed within 0.13 meV per atom in nine of ten, but about one magnetic run in fifty ended in another state."}}, "run_times": {"relaxation_and_ground_state": ["The learned potential PET-OMat, first guess at the structure, which DFT may not use (12 atoms): 6 s on 4 vCPUs (Intel Xeon).", "Our DFT code, r²SCAN+rVV10 single point (12 atoms, 3×3×3 k-mesh, spin-polarised): 72 s on 4 vCPUs (Intel Xeon).", "Our DFT code, r²SCAN+rVV10 relaxation, 2 runs (12 atoms): 14 s (3×3×3 k-mesh, 6 steps) and 19 s (100 k-points, 2 steps) on 16 vCPUs (Intel Xeon).", "Our DFT code, r²SCAN+rVV10 single point with band energies, 3 runs (12 atoms, 3×3×3 k-mesh): from 15 s (bands at 65 k-points) to 27 s (bands at 45 k-points) on 16 vCPUs (Intel Xeon), summing to 66 s."]}}